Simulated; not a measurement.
{"formula": "Ag9Zn2In", "space_group": "P4/mmm", "property": "relaxed structure and formation energy", "method": {"name": "r²SCAN", "program": "dft", "known_error": "On alloys and other crystals with few anions or none in our tests, it missed measured formation enthalpies by 0.05 eV per atom and volumes by 1.5% on average. Its competing phases and elements may have used any of our builds. Put on one zero, their energies agreed within 0.13 meV per atom in nine of ten, but about one magnetic run in fifty ended in another state."}, "notes": ["A learned potential took the relaxation's first steps, and DFT finished it. No distortion of lower symmetry was looked for, except any that an order of spins or orbitals brings, so the crystal may be unstable against one.", "The hull is built from a list of measured and predicted phases of these elements, in the same method. Most of those were relaxed by a learned potential and then loosely by DFT, which in a few left the potential's cell as it was.", "In our tests the cohesive energies of 22 transition metals missed by 0.4 eV per atom on average, and a compound carries its elements' errors in proportion.", "The states at the Fermi level are averaged over about 0.1 eV.", "A label such as Ag1 counts that element's sites, in the structure's order.", "The formation energy is relative to fcc Ag, hcp Zn and tetragonal In.", "Our list of phases has no other structure of this formula, so none was compared."], "structure": {"cell": {"a": 4.107, "c": 12.161}, "sites": [["Ag", "1a", 0, 0, 0], ["Ag", "2e", 0, 0.5, 0.5], ["Ag", "2g", 0, 0, 0.3387], ["Ag", "4i", 0, 0.5, 0.1766], ["Zn", "2h", 0.5, 0.5, 0.3383], ["In", "1c", 0.5, 0.5, 0]], "relaxed_in": "r²SCAN", "before_relaxation": {"source": "a calculated one from the Alexandria database", "space_group": "P4/mmm", "cell": {"a": 4.134, "c": 12.432}, "sites": [["Ag", "1a", 0, 0, 0], ["Ag", "2e", 0, 0.5, 0.5], ["Ag", "2g", 0, 0, 0.3377], ["Ag", "4i", 0, 0.5, 0.1756], ["Zn", "2h", 0.5, 0.5, 0.3368], ["In", "1c", 0.5, 0.5, 0]]}}, "values": {"formation_energy_eV_per_atom": -0.02, "energy_above_hull_meV_per_atom": 18, "cohesive_energy_eV_per_atom": 2.62, "band_gap_eV": 0.0, "states_at_fermi_level_per_eV_per_atom": 0.28, "unenhanced_sommerfeld_coefficient_mJ_per_K2_per_mol_of_atoms": 0.65, "density_g_per_cm3": 9.84, "volume_Å3_per_atom": 17.1, "magnetic_order": "none", "dimensions_of_bonding": 3, "is_polar": false, "nearest_neighbours_Å": {"Ag–Ag": 2.84, "Ag–Zn": 2.84, "Ag–In": 2.9}, "neighbours": {"Ag1": "4 In at 2.90 Å and 8 Ag at 2.97 Å [cuboctahedron]", "Ag2": "8 Ag (4 at 2.84 and 4 at 2.90 Å) and 4 Zn at 2.84 Å [cuboctahedron]", "Ag3": "8 Ag (4 at 2.84 and 4 at 2.85 Å) and 4 Zn at 2.90 Å [cuboctahedron]", "Ag4": "2 Zn at 2.84 Å, 8 Ag (2 at 2.85, 4 at 2.90 and 2 at 2.97 Å) and 2 In at 2.97 Å [cuboctahedron]", "Zn": "12 Ag (8 at 2.84 and 4 at 2.90 Å) [cuboctahedron]", "In": "12 Ag (4 at 2.90 and 8 at 2.97 Å) [cuboctahedron]"}, "shortest_distances_of_other_pairs_Å": {"Zn–Zn": 3.93}, "lowest_mixture_of_other_formulas": [{"formula": "Ag5In", "space_group": "C2/m", "share_of_atoms": 0.5, "formation_energy_eV_per_atom": -0.04, "structure_is_from": "Alexandria"}, {"formula": "Ag2Zn", "space_group": "P-62m", "share_of_atoms": 0.5, "formation_energy_eV_per_atom": -0.038, "structure_is_from": "Alexandria"}], "energy_above_that_mixture_meV_per_atom": 18}, "notes_on_the_results": {"notes": ["The relaxed crystal is itself among the listed phases, one from Alexandria.", "No lower state came from starting with parallel spins."]}, "run_times": {"relaxation_and_ground_state": ["The learned potential PET-MAD, first guess at the structure, which DFT may not use (12 atoms): 12 s on 4 vCPUs (AMD EPYC).", "r²SCAN single point, 5 runs (12 atoms): from 10 s (144 k-points, light settings) to 22 s (144 k-points, spin-polarised, light settings) on 4 vCPUs (AMD EPYC), summing to 85 s.", "r²SCAN relaxation, 2 runs (12 atoms): 10 s (243 k-points, 7 steps) and 23 s (432 k-points, 9 steps) on 16 vCPUs (AMD EPYC).", "r²SCAN single point with band energies (12 atoms, 256 k-points, bands at 130 k-points): 12 s on 16 vCPUs (AMD EPYC).", "Together these used 18 vCPU-minutes."]}}